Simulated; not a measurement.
{"formula": "K2SrV4O12", "space_group": "P4/nbm", "property": "lattice thermal conductivity", "of": {"temperature_K": 300}, "method": {"name": "the phonons' Boltzmann equation with three-phonon, four-phonon and isotope scattering, and wave-like tunnelling between branches, on forces from r²SCAN", "program": "The DFT code, and phono3py 4.13, with our own scripts for the force constants, the four-phonon rates and the isotopes' scattering", "known_error": "In our test of r²SCAN near 300 K on 44 crystals that are bonded in three dimensions, it lay typically 13% above single crystals' measured values and 50% above polycrystals', and one in ten was off by a factor of 2. Our first tests had four-phonon rates from the quartic constants alone. With this record's method, on r²SCAN's or r²SCAN+rVV10's forces from the DFT code, 68 crystals' conductivities near 300 K lay a median of 12% above their measured values, and missed them by a factor of 1.3 on average. Most of those have no molecular ion."}, "notes": ["The conductivity is a mean over directions, for the perfect lattice as it is at 0 K, whether or not that survives to this temperature.", "The force constants were fitted to the forces in 38 randomly displaced supercells, with Born charges found by perturbation theory with r²SCAN.", "The strongest bonds set the cubic forces' share, which says little of a loosely held atom.", "The carriers' medians are weighted by the heat that each mode carries, and that of the free path needn't be the product of the other two. These medians follow whichever modes still carry the heat, so more scattering can raise them.", "Branches are counted from the lowest at each wavevector.", "The phonons' mesh has 81 wavevectors, and a listed mode's share of the heat is that of all its equivalent wavevectors together. The modes nearest Γ also stand for the longer waves that the mesh misses, so their shares, and those of the lowest frequencies, depend on the mesh.", "Tunnelling between branches is in the conductivity, and is left out of the shares of the heat and of the medians.", "An element's sites are numbered in the order in which the structure lists them.", "Wavevectors q are in the reciprocal axes of the conventional cell.", "The remaining notes are on the crystal's structure and ground state.", "In a chromate or an alkali metal's vanadate, the gap in r²SCAN can be too wide, as four were by 15 to 23% in our tests."], "caution": "Some of these results are doubtful; see the notes after them.", "values": {"conductivity_W_per_m_K": 1.4, "conductivity_by_axis_W_per_m_K": {"a": 1.2, "b": 1.2, "c": 1.7}, "isotopically_pure_conductivity_W_per_m_K": 1.4, "conductivity_in_100_nm_grains_W_per_m_K": 1.3, "conductivity_by_axis_within_one_100_nm_grain_W_per_m_K": {"a": 1.1, "b": 1.1, "c": 1.5}, "frequency_below_which_heat_is_carried_in_100_nm_grains_cm-1": {"50%": 60, "90%": 338}, "percent_of_heat_by_the_lowest_three_branches_in_100_nm_grains": 41, "lattice_thermal_diffusivity_mm2_per_s": 0.73, "isochoric_heat_capacity_MJ_per_m3_K": 1.87, "heat_carriers": {"median_free_path_nm": 4.4, "median_speed_km_per_s": 1.9, "median_lifetime_ps": 2.5, "percent_of_heat_capacity_that_carries_half_the_heat": 2.3}, "frequency_below_which_heat_is_carried_cm-1": {"50%": 56, "90%": 329}, "percent_of_heat_by_frequency_cm-1": {"0 to 100": 73, "100 to 200": 12, "200 to 300": 3, "300 to 400": 4, "400 to 500": 0, "500 to 600": 0, "600 to 700": 0, "700 to 800": 0, "800 to 900": 4, "over 900": 3}, "percent_of_heat_by_branch": {"1": 10, "2": 15, "3": 19, "4": 7, "5": 2, "6": 2, "7 to 114": 45}, "modes_that_carry_the_most_heat": [{"branch": 3, "at": "q = (1/3, 0, 0)", "equivalent_wavevectors": 4, "frequency_cm-1": 29, "speed_km_per_s": 2.8, "lifetime_ps": 8.6, "percent_of_heat": 5.3}, {"branch": 3, "at": "q = (0, 0, 1/9)", "equivalent_wavevectors": 2, "frequency_cm-1": 32, "speed_km_per_s": 4.4, "lifetime_ps": 11, "percent_of_heat": 4.4}, {"branch": 1, "at": "q = (1/3, 0, 1/9)", "equivalent_wavevectors": 8, "frequency_cm-1": 33, "speed_km_per_s": 2.4, "lifetime_ps": 6.4, "percent_of_heat": 4.3}, {"branch": 4, "at": "q = (1/3, 0, 0)", "equivalent_wavevectors": 4, "frequency_cm-1": 48, "speed_km_per_s": 3.5, "lifetime_ps": 4.3, "percent_of_heat": 4.2}, {"branch": 2, "at": "q = (1/3, 0, 1/9)", "equivalent_wavevectors": 8, "frequency_cm-1": 35, "speed_km_per_s": 2.6, "lifetime_ps": 5.1, "percent_of_heat": 4.2}, {"branch": 3, "at": "q = (1/3, 0, 1/9)", "equivalent_wavevectors": 8, "frequency_cm-1": 37, "speed_km_per_s": 2.8, "lifetime_ps": 4.7, "percent_of_heat": 2.9}, {"branch": 3, "at": "q = (1/3, 1/3, 0)", "equivalent_wavevectors": 4, "frequency_cm-1": 42, "speed_km_per_s": 2.6, "lifetime_ps": 6.4, "percent_of_heat": 2.6}, {"branch": 2, "at": "q = (1/3, 1/3, 1/9)", "equivalent_wavevectors": 8, "frequency_cm-1": 42, "speed_km_per_s": 1.9, "lifetime_ps": 5.7, "percent_of_heat": 2.2}], "heat_capacity_weighted_anharmonic_linewidth_percent_of_frequency": 3.8, "cubic_forces_at_classical_thermal_displacements_percent_of_harmonic": 15, "four_phonon_percent_of_heat_carrying_phonons_scattering": 13, "tunnelling_percent_of_conductivity": 33}, "structure": {"origin_choice": 2, "cell": {"a": 10.898, "c": 5.343}, "sites": [["K", "4e", 0, 0, 0], ["Sr", "2a", 0.25, 0.25, 0], ["V", "8l", 0.5301, 0.25, 0.5], ["O", "8m", 0.1259, 0.8741, 0.3958], ["O", "16n", 0.0552, 0.2046, 0.2641]], "relaxed_in": "r²SCAN", "starting_structure": "a measured one from the Crystallography Open Database"}, "ground_state": {"method": "r²SCAN", "program": "dft", "energy_above_hull_meV_per_atom": 0, "magnetic_order": "none"}, "notes_on_the_results": {"notes": ["The isotopes' scattering is by Tamura's formula, with each atom's density of modes from our own sum over 8,771 wavevectors, in place of phono3py's widths.", "The four-phonon rates are our own sum of the golden rule. Beside the quartic constants, their amplitude has the cubic ones in second order, which cancel much of the quartic term where stiff bonds swing.", "Resonances, which the three-phonon rates already count, are subtracted from the four-phonon ones, and a rate that then falls below zero is set to zero.", "The conductivity may not be converged, since the mesh of phonons has only 81 wavevectors.", "The conductivity would be 11% higher without four-phonon scattering, and unchanged in the relaxation-time approximation.", "Our own correction for the longest sound waves, which phono3py's mesh samples poorly, gives 8% of the conductivity.", "The grains' walls are taken to scatter every phonon. The conductivity in grains includes 0.45 W/(m K) of tunnelling, which was calculated again with the walls' scattering added to the modes' widths. The values by axis within one grain include tunnelling.", "Tunnelling isn't calculated again for the mean values without four-phonon scattering and with one isotope of each element, but is held at 0.45 W/(m K).", "By the fitted force constants, the lowest optical mode at Γ is 16 cm⁻¹, with 63% of its kinetic energy on O (57% on O2) and 28% on V; and the lowest mode of the waves that double the cell, at X, is 30 cm⁻¹, with 49% of its kinetic energy on O (39% on O2), 29% on V and 16% on Sr. Under 40 cm⁻¹ the fit can be off by tens of cm⁻¹, and can hide a weak instability. A mode can be low because its atoms are heavy, so these shares needn't show which atom is held most loosely.", "In its harmonic spectrum, by frozen waves, a mode at Γ or on the zone's boundary is too soft, beside the calculation's noise, to be sure of its frequency or that it's real."]}, "run_times": {"this_property": ["Drawing of randomly displaced supercells: 2 s on 4 vCPUs (Intel Xeon).", "r²SCAN single point, 38 runs: from 10 s (152 atoms, 1 k-point) to 55 s (190 atoms, 4 k-points) on 16 vCPUs, summing to 16 min.", "r²SCAN single point, 4 runs (114 atoms, 1 k-point): 25 to 29 s each on 4 vCPUs (AMD EPYC), summing to 1.8 min.", "r²SCAN DFPT permittivity and Born charges with their ground state (38 atoms, 24 k-points, further k-points of its own for the field's response): 27 s on 16 vCPUs (AMD EPYC).", "phono3py and our own script, phonon Boltzmann transport with three-phonon scattering and randomly sampled four-phonon processes, after a fit of force constants to given forces (38 atoms, 81 three-phonon q-points): 9.6 min on 16 vCPUs (Intel Xeon).", "Together these used 7.1 vCPU-hours."]}}